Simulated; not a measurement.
{"property": "how strain changes a point defect's energies", "host": "hcp Ru", "formula": "Ru", "defect": "Pt on a site of Ru", "symbol": "Pt_Ru", "method": "Plane-wave PAW DFT, in a supercell of 96 sites with 6×6×6 k-points, Methfessel–Paxton smearing of 0.2 eV and the defect's own symmetry, at 0 K and without vibrations, dispersion or spin–orbit coupling. It started on that site and was rattled and relaxed, and no other site was searched. PBEsol relaxed the atoms to 0.005 eV/Å without strain, and to 0.01 at each strain of the series. r²SCAN and RPBE each moved the atoms again, without strain. Each method has its own lattice and elastic constants, and its cutoff's middle is 390 eV in PBEsol, 570 eV in r²SCAN and 390 eV in RPBE. Each relaxed cell was searched for lower electronic states of that symmetry. A strained one starts from the unstrained structure and magnetic order, so another form may come lower under strain. Dipoles come from the stress less the perfect supercell's, averaged over the defect's own symmetry.", "known_error": "On about 4×4×4 k-points the main method (PBEsol, or RPBE in Fe, Co and Ni) missed 63 measured volumes of solutes and vacancies in elemental metals by just over 25% of their mean size on average, with every clear sign right, which narrowly fails a mark that was set beforehand. It was worst in iron and for both vacancies that were checked, whose contractions came out about twice the measured ones. No compound was checked. The series' departures from straight lines depend on the k-mesh, and are unsure.", "definitions": "Strain and stress are positive in tension. The conventional cell's a lies along x and its b in the plane of x and y, and tensors are listed as xx, yy, zz, yz, xz and xy. The elastic dipole is minus the formation energy's slope in the strain, with the atoms' chemical potentials fixed. The relaxation volume is that energy's slope in the pressure, where 1 Å³ is 6.24 meV/GPa. It's the crystal's change of volume at a fixed number of sites. An atom's listed neighbours are only its nearest, and may leave out bonds that are over about a tenth longer. Under biaxial strain the crystal is a film on the named plane with a free face, and under uniaxial stress a bar along the named direction with free sides, both by linear elasticity.", "notes": ["In this host the slopes under biaxial strain or uniaxial stress may depend on the k-mesh. In three of eight repeats on a finer k-mesh in non-cubic metals, a single defect's slope under biaxial strain or uniaxial stress moved by 12 to 17%, while its volume held."], "host_crystal": {"space_group": "P6_3/mmc", "a_b_c_Å": {"PBEsol": [2.691, 2.691, 4.247], "r²SCAN": [2.704, 2.704, 4.262], "RPBE": [2.734, 2.734, 4.312]}, "volume_per_atom_Å3": {"PBEsol": 13.32, "r²SCAN": 13.49, "RPBE": 13.96}, "bulk_modulus_GPa": {"PBEsol": 347, "r²SCAN": 338, "RPBE": 296}, "elastic_constants_in_PBEsol_GPa": {"C11": 630, "C12": 203, "C13": 189, "C33": 711, "C44": 209, "C66": 214}}, "structure_in_PBEsol": {"point_group_within_0.04_Å": "-6m2", "in_words": "One Pt has 12 Ru at 2.66 to 2.71 Å, and lies on a site of Ru, which in the perfect crystal has 12 neighbours at a mean 2.66 Å.", "nearest_atoms_Å": ["Pt 0.00 0.00 0.00", "Ru 1.36 -0.78 2.15", "Ru 1.36 -0.78 -2.15", "Ru 0.00 1.57 2.15", "Ru -1.36 -0.78 2.15", "Ru 0.00 1.57 -2.15", "Ru -1.36 -0.78 -2.15", "Ru -1.35 2.35 0.00", "Ru -2.71 0.00 0.00", "Ru 1.36 -2.34 0.00", "Ru 2.71 0.00 0.00", "Ru -1.36 -2.34 0.00", "Ru 1.35 2.35 0.00"]}, "Bader_charges_and_volumes_in_PBEsol": "Pt -0.51 e and 15.3 Å³", "elastic_dipole_eV": {"PBEsol": [3.0, 3.0, 3.9, 0.0, 0.0, 0.0], "r²SCAN": [3.0, 3.0, 4.0, 0.0, 0.0, 0.0], "RPBE": [2.8, 2.8, 3.7, 0.0, 0.0, 0.0]}, "relaxation_volume_Å3": {"PBEsol": 1.5, "r²SCAN": 1.6, "RPBE": 1.7}, "slopes_of_the_formation_energy": {"meV_per_%_of_biaxial_strain": {"(0 0 1)": {"PBEsol": -39, "r²SCAN": -38, "RPBE": -37}}, "meV_per_%_of_strain_under_uniaxial_stress": {"[1 0 0]": {"PBEsol": -14, "r²SCAN": -14, "RPBE": -14}}}, "agreement_of_the_methods": "Each of the defect's volumes and slopes has 3 methods. Of the 3 that aren't close to zero, they agree on every sign, and their range is a median 3% of the largest size.", "series_in_PBEsol": {"hydrostatic_pressure": {"volume_change_%": [-1.5, 0.0, 1.5], "pressure_GPa": [5.41, 0.0, -5.01], "defect": {"change_in_formation_energy_meV": [50, 0, -48], "mean_distance_from_Pt_to_its_12_nearest_Ru_Å": [2.669, 2.683, 2.698]}}, "biaxial_strain_on_(0 0 1)": {"strain_%": [-2.0, -1.0, 0.0, 1.0, 2.0], "stress_GPa": [-16.55, -7.79, 0.0, 6.87, 12.88], "volume_change_per_unit_strain": 1.47, "defect": {"change_in_formation_energy_meV": [83, 40, 0, -37, -72], "mean_distance_from_Pt_to_its_12_nearest_Ru_Å": [2.656, 2.669, 2.683, 2.697, 2.712]}}, "uniaxial_stress_along_[1 0 0]": {"strain_%": [-1.0, 0.0, 1.0], "stress_GPa": [-5.65, 0.0, 5.15], "volume_change_per_unit_strain": 0.54, "defect": {"change_in_formation_energy_meV": [14, 0, -14], "mean_distance_from_Pt_to_its_12_nearest_Ru_Å": [2.678, 2.683, 2.689]}}}, "run_times": ["PBEsol relaxation, in the DFT code (96 atoms): 31 s on 32 vCPUs (AMD EPYC).", "PBEsol relaxation and search for lower states of the perfect supercell, in the DFT code (96 atoms): 78 s on 32 vCPUs (AMD EPYC).", "PBEsol relaxation and search for lower states, in the DFT code (96 atoms): 249 s on 32 vCPUs (AMD EPYC).", "PBEsol relaxations and searches for lower states under strain of the perfect supercell, in the DFT code, 3 runs (96 atoms): 152 to 347 s each on 32 vCPUs (AMD EPYC).", "PBEsol relaxations and searches for lower states under strain, in the DFT code, 3 runs (96 atoms): 432 to 971 s each on 32 vCPUs (AMD EPYC).", "r²SCAN relaxation and search for lower states of the perfect supercell, in the DFT code (96 atoms): 157 s on 32 vCPUs (AMD EPYC).", "r²SCAN relaxation and search for lower states, in the DFT code (96 atoms): 697 s on 32 vCPUs (AMD EPYC).", "RPBE relaxation and search for lower states of the perfect supercell, in the DFT code (96 atoms): 71 s on 32 vCPUs (AMD EPYC).", "RPBE relaxation and search for lower states, in the DFT code (96 atoms): 280 s on 32 vCPUs (AMD EPYC)."]}